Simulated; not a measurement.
{"formula": "CaPb2UO6", "space_group": "P2_1/c", "property": "point defect", "of": {"defect": "Pb vacancy"}, "method": {"name": "r²SCAN supercell at one k-point, searched from several starting structures in PBEsol, corrected for its size, and set against HSE06's band edges", "program": "VASP 6.6.1, with our DFT code for the band edges and the permittivity, and pydefect 0.10.1 for the correction"}, "notes": ["Charges from +2 to −2 were calculated, in a supercell of 80 atoms whose images lie 11.7 Å apart. There, at one mean-value k-point, away from Γ, VASP relaxed 38 defect structures with PBEsol, and then, with r²SCAN, the best at each charge that the defect held. A relaxation stops, often at its first step in the second functional, once it is predicted to gain under 4 meV more in the first or 8 meV in the second, and that gain is counted. One that runs out of steps may have up to 50 meV left. The size correction (after Kumagai and Oba) uses a static permittivity of 26 to 60 by axis.", "The band edges are HSE06's, by our DFT code, 3.3 eV apart. Aligned by the mean electrostatic potential, HSE06's valence-band top lies 0.51 eV below r²SCAN's, and its conduction-band bottom 0.88 eV above r²SCAN's, whose gap is 1.91 eV with the supercell's settings. These values leave out spin–orbit coupling, which narrows the ground state's gap by 0.22 eV. Unless it is said below, a deep level stays put while those edges move, so its depth changes by that edge's shift.", "The remaining notes are on the crystal's structure and ground state.", "Where empty 5f levels set the gap, that in r²SCAN can be far narrower than a hybrid functional's, and we haven't tested it against measurement.", "With spin–orbit coupling a gap in r²SCAN is usually too narrow, so it needn't be nearer the real one than the gap without."], "caution": "Some of these results are doubtful; see the notes after them.", "values": {"stable_charges": null, "transition_levels": null, "formation_energy_with_fermi_level_at_valence_band_top_eV": null, "formation_energy_with_fermi_level_in_mid_gap_eV": null}, "structure": {"cell": {"a": 5.872, "b": 6.17, "c": 10.459, "beta": 123.87}, "sites": [["Ca", "2a", 0, 0, 0], ["Pb", "4e", 0.2437, 0.0493, 0.731], ["U", "2d", 0.5, 0, 0.5], ["O", "4e", 0.1674, 0.1692, 0.4771], ["O", "4e", 0.279, 0.727, 0.4518], ["O", "4e", 0.355, 0.0441, 0.2601]], "relaxed_in": "r²SCAN", "starting_structure": "a calculated one from the Materials Project"}, "ground_state": {"method": "r²SCAN", "program": "our DFT code", "energy_above_hull_meV_per_atom": 61, "magnetic_order": "none"}, "notes_on_the_results": {"notes": ["The defect's levels aren't settled, since the perfect crystal itself gains by the distortion that the defect sets off.", "What follows is what came out all the same, and none of it is settled. Started from the distortion around one of the defect's states, the perfect supercell falls by 0.34 eV in PBEsol, and each state's energy may hold a gain of that kind. As the Fermi level rises through the gap, the defect's charge goes from +2 to 0, then −2. (+2/0) isn't settled: at a charge of +1, its electron might trap itself in so polar a crystal, and no distortion that would trap it was calculated. Whatever that state's energy, the charges +2 and 0 cross 1.02 eV above the valence-band top and 2.27 eV below the conduction-band bottom. The charge of 0 may not be stable at all, since the state at a charge of +1 may lie lower. (0/−2) lies 1.09 eV above the valence-band top and 2.21 eV below the conduction-band bottom. It takes more than one electron at once (negative U), and there the charge −1 lies 0.42 eV higher with its hole self-trapped (and its self-interaction taken out).", "At a charge of −2, its 5 nearest O (at first 2.38 to 2.78 Å away) move by 0.1 to 0.4 Å outwards. At a charge of 0, its 5 nearest O (at first 2.38 to 2.78 Å away) move by 0.1 to 0.4 Å outwards. At a charge of +2, its 5 nearest O (at first 2.38 to 2.78 Å away) move by 0.1 to 0.7 Å outwards.", "Formation energy, not settled: 0.90 eV with the Fermi level in mid-gap (−0.03 eV at the valence-band top and −2.39 eV at the conduction-band bottom), under the conditions of growth that favour the defect most, with a chemical potential, counted from the element at 0 K, of −1.40 eV for Pb, in equilibrium with O₂ gas at 1000 K and 1 bar and solid PbO from the Materials Project. Under the conditions that favour it least, it costs 1.40 eV more. Where the energy is below zero, the defect would form until it had moved the Fermi level. These energies put the crystal 61 meV per atom above its competing phases of other formulas, so it is taken as level with them, which narrows the chemical potentials' range or fixes them.", "At a charge of −1 the defect can capture an electron from the conduction-band bottom, which frees 2.63 eV. Its luminescence isn't settled, since its levels aren't, so these numbers are only for information. The atoms then move, by 6.4 amu^½ Å in mass-weighted distance, and give 0.91 eV to phonons, so the emission peaks at 1.72 eV. Of that relaxation, 0.31 eV is the correction for the cell's size, mostly for the ions' polarisation beyond it. The motion and its forces are only those within the cell. By the forces that set off that motion, the phonons' mean energy is 52 meV, and so the Huang–Rhys factor is 17. That makes the band 0.51 eV wide at half its height in the cold, and 0.58 eV at 300 K. The two states' parabolas cross 0.82 eV up, which is the classical barrier to capture without light. Any error in HSE06's gap passes into these energies. This capture is at the level (−1/−2), 0.66 eV above the valence-band top and 2.63 eV below the conduction-band bottom. That isn't among the levels above, since the state at a charge of −1 misses being stable by 0.42 eV where it comes nearest. In that state the hole traps itself. 26% of its orbital is on one Pb, with 50% in all on four O nearby. The Pb's 4 bonds to O, of 2.38 to 2.64 Å, change by between −0.17 and +0.52 Å. At one O, the angle between its two bonds closes from 144° to 135°.", "At a charge of +2 and 0 at least one starting structure didn't settle, or rearranged the whole cell, and is left out. At a charge of 0 or above, the vacancy's holes can bond the anions around it in many ways. So further starting structures brought those anions together, or moved one towards the empty site. The most promising new structures, if any, were also relaxed in r²SCAN, and count where it finds them clearly lower. A still lower one isn't ruled out. Much of the conduction-band bottom lies on U, whose 5f levels r²SCAN misplaces, so the defect's levels are less sure than usual.", "These further numbers aren't settled. A state at a charge of +1 isn't counted, since this method can't put a further, loosely held hole on the same footing as the trapped first one. If it is counted, then by r²SCAN's own states, at +2, +1, 0 and −2, without the trapped one, the metastable (+2/+1) lies 1.20 eV above the valence-band top."], "on_the_method": {"known_error": "This sort of defect wasn't checked systematically, but donors' levels deeper than 0.1 eV were 0.4 eV from measured ones on average, and anion vacancies' 0.6 eV; formation energies were 0.5 eV off for Schottky and Frenkel pairs, nearly all in halides, and a like calculation of neutral oxygen vacancies was 0.8 eV off."}}, "run_times": {"this_property": ["Our DFT code, r²SCAN single point (20 atoms, 36 k-points): 8 s on 4 vCPUs (AMD EPYC).", "Our DFT code, HSE06 single point with band energies (20 atoms, 36 k-points, bands at 3 k-points): 2.4 min on 16 vCPUs (AMD EPYC).", "Our DFT code, r²SCAN single point with band energies (20 atoms, 60 k-points, bands at 4 k-points): 20 s on 4 vCPUs (AMD EPYC).", "Our DFT code, r²SCAN DFPT Γ-point phonons, permittivity and Born charges with their ground state (20 atoms, 60 k-points, 144-point k-mesh for the field's response in a reduced basis): 23 min on 16 vCPUs (AMD EPYC).", "pydefect, finite-size charge corrections, 37 runs: 2 to 4 s each on 4 vCPUs, summing to 86 s.", "Its runs, timed or not, include those on the perfect crystal, and any on an element, but not those behind its hull of competing phases."]}}